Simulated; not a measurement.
{"formula": "CaLaB12", "space_group": "Fm-3m", "property": "relaxed structure and formation energy", "method": {"name": "r²SCAN", "program": "dft", "known_error": "On alloys and other crystals with few anions or none in our tests, it missed measured formation enthalpies by 0.05 eV per atom and volumes by 1.5% on average. Its competing phases and elements may have used any of our builds. Put on one zero, their energies agreed within 0.13 meV per atom in nine of ten, but about one magnetic run in fifty ended in another state."}, "notes": ["A learned potential took the relaxation's first steps, and DFT finished it. No distortion of lower symmetry was looked for, except any that an order of spins or orbitals brings, so the crystal may be unstable against one.", "The hull is built from a list of measured and predicted phases of these elements, in the same method. Most of those were relaxed by a learned potential and then loosely by DFT, which in a few left the potential's cell as it was.", "The states at the Fermi level are averaged over about 0.1 eV."], "structure": {"cell": {"a": 8.286}, "sites": [["Ca", "4a", 0, 0, 0], ["La", "4b", 0.5, 0.5, 0.5], ["B", "48g", 0.1004, 0.25, 0.25]], "relaxed_in": "r²SCAN", "before_relaxation": {"source": "a calculated one from the Alexandria database", "space_group": "Fm-3m", "cell": {"a": 8.301}, "sites": [["Ca", "4a", 0, 0, 0], ["La", "4b", 0.5, 0.5, 0.5], ["B", "48g", 0.1003, 0.25, 0.25]]}}, "values": {"formation_energy_eV_per_atom": -0.554, "energy_above_hull_meV_per_atom": 1, "cohesive_energy_eV_per_atom": 6.29, "band_gap_eV": 0.0, "states_at_fermi_level_per_eV_per_atom": 0.07, "unenhanced_sommerfeld_coefficient_mJ_per_K2_per_mol_of_atoms": 0.17, "density_g_per_cm3": 3.6, "volume_Å3_per_atom": 10.16, "magnetic_order": "none", "dimensions_of_bonding": 3, "is_polar": false, "nearest_neighbours_Å": {"B–B": 1.66, "Ca–B": 3.05, "La–B": 3.05}, "neighbours": {"Ca": "24 B at 3.05 Å", "La": "24 B at 3.05 Å", "B": "5 B (1 at 1.66 and 4 at 1.75 Å), 2 Ca at 3.05 Å and 2 La at 3.05 Å"}, "lowest_mixture_of_other_formulas": [{"formula": "Ca3LaB24", "space_group": "Cmmm", "share_of_atoms": 0.667, "formation_energy_eV_per_atom": -0.518, "structure_is_by_analogy": true}, {"formula": "LaB6", "space_group": "Pm-3m", "share_of_atoms": 0.333, "formation_energy_eV_per_atom": -0.628, "structure_is_from": "the Materials Project"}], "energy_above_that_mixture_meV_per_atom": 1}, "notes_on_the_results": {"notes": ["The formation energy is relative to fcc Ca, double hcp La and α-rhombohedral B.", "Another structure of this formula, one built by analogy with a form of CaSmB₁₂, in space group P4/mmm, is level with the crystal, and has nearly the same volume.", "No moments survive from a start with parallel spins."]}, "run_times": {"relaxation_and_ground_state": ["The learned potential PET-MAD, first guess at the structure, which DFT may not use (14 atoms): 11 s on 4 vCPUs (Intel Xeon).", "r²SCAN single point, 4 runs (14 atoms): from 5 s (6×6×6 k-mesh, light settings) to 8 s (9×9×9 k-mesh) on 4 vCPUs (AMD EPYC), summing to 26 s.", "r²SCAN relaxation (14 atoms, 7×7×7 k-mesh, 5 steps): 9 s on 4 vCPUs (AMD EPYC).", "r²SCAN single point with band energies (14 atoms, 7×7×7 k-mesh, bands at 68 k-points): 10 s on 4 vCPUs (AMD EPYC).", "Together these used 3.7 vCPU-minutes."]}}